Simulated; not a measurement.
{"formula": "Ca4SbTe2I", "space_group": "I4/mmm", "property": "effective masses", "method": {"name": "r²SCAN+rVV10 without spin–orbit coupling or phonons, as the bare bands' conductivity masses, averaged over each edge's carriers at 300 K", "program": "The DFT code and BoltzTraP2 26.3.1", "known_error": "In our tests against HSE06 with spin–orbit coupling, r²SCAN's mean masses were 8% off for the electrons of 12 semiconductors and 13% off for the holes of nine, which were mostly too light."}, "notes": ["A carrier's mass is the harmonic mean over directions.", "The distance to the next band is the least at one k-point, among the states within 0.1 eV of the edge.", "Spin–orbit coupling on its heavy atoms can change the masses markedly.", "The remaining notes are on the crystal's structure and ground state.", "The gap in r²SCAN+rVV10 is typically 20 to 30% too narrow, by our tests.", "With spin–orbit coupling a gap in r²SCAN+rVV10 is usually too narrow, so it needn't be nearer the real one than the gap without."], "values": {"electron_mass_mₑ": 0.36, "electron_masses_by_direction_mₑ": {"in the ab plane": 0.3, "along c": 0.59}, "electron_density_of_states_mass_mₑ": 0.58, "effective_density_of_conduction_states_at_300_K_per_cm3": 1.1e+19, "conduction_bottom_at": "Γ", "distance_to_the_next_conduction_band_eV": 0.0, "hole_mass_mₑ": 0.67, "hole_masses_by_direction_mₑ": {"in the ab plane": 1.3, "along c": 0.34}, "hole_density_of_states_mass_mₑ": 0.76, "effective_density_of_valence_states_at_300_K_per_cm3": 1.7e+19, "valence_top_at": "Γ", "distance_to_the_next_valence_band_eV": 0.07}, "structure": {"cell": {"a": 6.35, "c": 12.904}, "sites": [["Ca", "4c", 0, 0.5, 0], ["Ca", "4e", 0, 0, 0.234], ["Sb", "2a", 0, 0, 0], ["Te", "4d", 0, 0.5, 0.25], ["I", "2b", 0, 0, 0.5]], "relaxed_in": "r²SCAN+rVV10", "starting_structure": "a calculated one from the Alexandria database"}, "ground_state": {"method": "r²SCAN+rVV10", "program": "dft", "energy_above_hull_meV_per_atom": 14, "magnetic_order": "none"}, "run_times": {"this_property": ["r²SCAN+rVV10 single point with band energies (8 atoms, 32 k-points, bands at 27 k-points): 22 s on 4 vCPUs (Intel Xeon).", "r²SCAN+rVV10 single point with band energies, 5 runs (8 atoms, 32 k-points): from 15 s (bands at 213 k-points) to 19 s (bands at 320 k-points) on 16 vCPUs (Intel Xeon), summing to 84 s.", "BoltzTraP2, band interpolation and Boltzmann transport (8 atoms, 6 bands, 466 irreducible k-points): 13 s on 4 vCPUs (AMD EPYC).", "Together these used 25 vCPU-minutes."]}}